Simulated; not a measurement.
{"formula": "La2Ni4InAl", "space_group": "P-3m1", "property": "orbital make-up of the electronic states", "method": {"name": "r²SCAN, with Löwdin's projections of the states", "program": "our DFT code", "known_error": "In our tests on 61 crystals, our DFT code and VASP agreed within 0.05 eV on a centre and 1 point on a share nine times in ten, but another choice of orbitals often changes a share by 10 to 60% of itself, and typically moves a centre by 0.1 eV, or by 0.3 for an early metal's d and 0.7 for a metal's p."}, "notes": ["Our DFT code projects the states on free atoms' orbitals, made orthogonal by Löwdin's method, and our own script averages over energy, so counts and shares are approximate.", "A shell's centre is the mean energy of the middle 80% of its filled states, over all its element's atoms, and its marks are the means around their 10% and 90% points. Its count includes its share of the bonds, so a formally empty shell has one too.", "Energies are from the Fermi level, and states are counted down to −12 eV, or −17 for La 5d, In 5s, In 5p and Al 3p. A shell may have gaps between its marks, so its centre is a mean and needn't be a level. Weight in a distant band can pull a mark far out, and the centre too.", "Densities of states are of both spins, and are converged to about 5%, except beside narrow peaks and in dips. Those at the Fermi level are averaged over about 0.1 eV, so beside a steep edge they take in its tail.", "The rest of the states lies in shells that aren't named, such as most elements' outer s, or in no orbital, as between the atoms. Most metals' empty p shells aren't projected on, so their neighbours' counts and shares take in part of that weight.", "The d shell of La is wide enough to take in part of the neighbours' states, so its weight in the filled states and at the Fermi level can be too high.", "The f shell of La is empty in the free atom, so its count is mixed in from other states, and its weight in the filled states and at the Fermi level depends much on the projection.", "These states are calculated without spin–orbit coupling, which would split In 5p."], "values": {"filled_shells": {"La 5d": {"electrons_per_atom": 2.2, "centre_eV": -2.41, "lower_mark_eV": -5.6, "upper_mark_eV": -0.5}, "La 4f": {"electrons_per_atom": 0.2, "centre_eV": -1.7, "lower_mark_eV": -3.4, "upper_mark_eV": -0.4}, "Ni 3d": {"electrons_per_atom": 8.9, "centre_eV": -1.82, "lower_mark_eV": -2.9, "upper_mark_eV": -0.9}, "In 5s": {"electrons_per_atom": 1.2, "centre_eV": -6.5, "lower_mark_eV": -7.8, "upper_mark_eV": -3.1}, "In 5p": {"electrons_per_atom": 2.4, "centre_eV": -2.77, "lower_mark_eV": -4.9, "upper_mark_eV": -0.6}, "Al 3p": {"electrons_per_atom": 2.3, "centre_eV": -2.65, "lower_mark_eV": -4.7, "upper_mark_eV": -0.5}}, "states_at_the_fermi_level_per_eV_per_atom": 0.68, "mean_states_per_eV_per_atom_in_ranges_from_the_fermi_level": {"−1.5 to 0 eV": 1.37, "−0.3 to 0 eV": 0.57, "0 to 0.3 eV": 0.82, "0 to 1.5 eV": 0.65}, "shares_at_the_fermi_level_percent": {"Ni 3d": 36, "La 5d": 24, "Al 3p": 11, "In 5p": 11, "La 4f": 3, "In 5s": 1, "the rest": 15}, "states_at_the_fermi_level_per_eV_per_atom_of_its_element": {"La 5d": 0.65, "La 4f": 0.09, "Ni 3d": 0.48, "In 5s": 0.037, "In 5p": 0.59, "Al 3p": 0.61}}, "structure": {"cell": {"a": 4.333, "c": 9.516}, "sites": [["La", "2d", "1/3", "2/3", 0.2555], ["Ni", "2d", "1/3", "2/3", 0.5411], ["Ni", "2d", "1/3", "2/3", 0.954], ["In", "1a", 0, 0, 0], ["Al", "1b", 0, 0, 0.5]], "relaxed_in": "r²SCAN", "starting_structure": "a calculated one from the Open Quantum Materials Database"}, "ground_state": {"method": "r²SCAN", "program": "our DFT code", "energy_above_hull_meV_per_atom": 74, "magnetic_order": "none"}, "notes_on_the_results": {"notes": ["Within 1.5 eV of the Fermi level the density of states, per eV and atom and averaged over about 0.1 eV, is highest (3.73) at −1.20 eV. It stays above half of that from −1.38 to −0.98 eV. Within 1.5 eV of the Fermi level it is lowest (0.21) at +1.35 eV."]}, "run_times": {"this_property": ["Our DFT code, r²SCAN single point with density of states (8 atoms, 400 k-points, 2,268-point k-mesh for the density of states): 20 s on 16 vCPUs (AMD EPYC)."]}}